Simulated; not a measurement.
{"formula": "CuScOSe", "space_group": "P222_1", "property": "spin–orbit splittings at the band edges", "method": {"name": "r²SCAN with spin–orbit coupling", "program": "dft", "known_error": "In our tests on 11 semiconductors with no atom heavier than tellurium, r²SCAN's split-off energies were typically 5% under the measured ones (in Carrier and Wei, arXiv:cond-mat/0403409), while its gaps are usually too narrow, and its spin splittings have had only one test against measurement (Sakano et al., arXiv:1205.3005)."}, "notes": ["The bands, and so the gap, were made self-consistent with spin–orbit coupling, with no atom moved.", "Coordinates of k are in the reciprocal axes of the conventional cell.", "The remaining notes are on the crystal's structure and ground state.", "r²SCAN puts Cu's and Ag's filled d levels too high, so such a compound's gap is typically 0.6 to 1.1 eV too narrow, and can close."], "values": {"r²SCAN_gap_without_the_coupling_eV": 1.32, "r²SCAN_gap_with_the_coupling_eV": 1.3, "valence_top_at": "near k = (0.5, 0, 0.48)", "conduction_bottom_at": "near k = (0.5, 0, 0.48)", "valence_spin_splitting_meV": 18, "valence_spin_splitting_coefficient_α_eV_Å": 0.37, "conduction_spin_splitting_meV": 2}, "structure": {"cell": {"a": 5.394, "b": 10.32, "c": 5.39}, "sites": [["Cu", "2a", 0.2447, 0, 0], ["Cu", "2c", 0, 0.1961, 0.25], ["Sc", "2c", 0, 0.5891, 0.25], ["Sc", "2d", 0.5, 0.41, 0.25], ["O", "2b", 0.2497, 0.5, 0], ["O", "2b", 0.7488, 0.5, 0], ["Se", "4e", 0.2878, 0.2159, 0.9571]], "relaxed_in": "r²SCAN", "starting_structure": "a calculated one from the Open Quantum Materials Database"}, "ground_state": {"method": "r²SCAN", "program": "dft", "energy_above_hull_meV_per_atom": 147, "magnetic_order": "none"}, "notes_on_the_results": {"notes": ["Without the coupling, neither edge is a threefold level that lies clear of the other bands, so no split-off energy is given.", "Spins at the valence edge: the band's two branches lie 18 meV apart. The edge lies 0.024 Å⁻¹ from the zone-boundary point k = (0.5, 0, 0.5), where time reversal makes them meet, and 5.6 meV higher than the band there. Near that point they part by 2αk, with a linear coefficient α of 0.37 eV Å along [0 0 1] and next to nothing across it. The spins keep mostly to one axis, along [0 0 1]. Their component along it makes up 100% of their squared length, with each direction of k weighted by its splitting squared. Rashba's pattern makes up 0% of the spins' squared length, with the same weights.", "Spins at the conduction edge: the band's two branches lie 1.8 meV apart. The edge lies 0.024 Å⁻¹ from the zone-boundary point k = (0.5, 0, 0.5), where time reversal makes them meet, and 4.7 meV lower than the band there. That is more than the splitting, so the edge has been moved by something else, and no linear coefficient describes it.", "The remaining notes are on the crystal's structure and ground state.", "The crystal's relaxation began in space group P2_1 with 16 atoms in the primitive cell, and ended within 0.03 Å of the higher symmetry of space group P222_1."]}, "run_times": {"this_property": ["r²SCAN+SOC single point with band energies (16 atoms, 36 k-points, with a search for the band edges over many further k-points): 2.4 min on 16 vCPUs (Intel Xeon)."]}}